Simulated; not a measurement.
{"formula": "ScPt4In3", "space_group": "I4/mmm", "property": "optical response and colour of a metal", "method": {"name": "r²SCAN", "program": "dft", "known_error": "In our tests on 21 metals, its reflectance near 633 nm missed the measured one by 4 percentage points in the median, but by 19 to 28 in copper, TiN and AuAl₂, and in an earlier test by 38 in VN."}, "notes": ["The spectrum is that of independent particles, without local fields or spin–orbit coupling. The free electrons' damping isn't calculated, but taken as 0.1 eV. The transitions between bands are smeared by 0.1 eV, and their lifetimes, which would smooth peaks and dips, are left out.", "A reflectance is a flat surface's at normal incidence, and the colour is that of its mirror reflection in daylight. They and ε are means over polarisations. The film is free-standing and has that mean ε, and the sunlight is AM1.5G. The sphere is far smaller than the wavelength, and a value for a range is a mean over photon energy.", "The lowest plasmon is taken as the first energy at which ε₁ rises through zero with an ε₂ under 2, or under 5 if that zero is sharp. The strongest peak of energy loss can lie far higher. Over 8 eV ε₁ often grazes zero, so the plasmon can be many eV wide, and another zero could have counted. Its energy hasn't been tested against measurement."], "values": {"unscreened_plasma_energy_of_free_electrons_eV": 5.19, "least_unscreened_plasma_energy_over_polarisations_eV": 3.11, "polarisation_of_plasmon_and_onset": "across c", "lowest_plasmon_eV": 12.61, "interband_onset_eV": null, "reflectance_percent": {"450 nm": 45, "550 nm": 55, "633 nm": 65, "650 nm": 67}, "permittivity_at_633_nm": {"ε1": -11, "ε2": 12}, "interband_ε2": {"0.5 eV": 58, "0.75 eV": 81, "1 eV": 54, "1.25 eV": 35, "1.5 eV": 24, "2 eV": 11, "3 eV": 9.4, "5 eV": 9.0}, "plasmonic_quality_−ε1/ε2_at_633_nm": 0.88, "colour_CIELAB": {"L*": 80, "a*": 3, "b*": 11, "C*": 11}, "sunlight_absorbed_by_an_opaque_piece_percent": 34, "daylight_through_a_10_nm_film_percent": 37, "width_of_hyperbolic_range_eV": 0.0, "absorption_of_a_small_sphere_in_water_um2_per_um3": {"400 to 700 nm": 23, "700 to 1350 nm": 4.1}, "mean_interband_ε2_from_800_to_2500_nm": 52}, "structure": {"cell": {"a": 4.558, "c": 13.568}, "sites": [["Sc", "2a", 0, 0, 0], ["Pt", "8g", 0, 0.5, 0.1237], ["In", "2b", 0, 0, 0.5], ["In", "4e", 0, 0, 0.2499]], "relaxed_in": "r²SCAN", "starting_structure": "a calculated one from the Alexandria database"}, "ground_state": {"method": "r²SCAN", "program": "dft", "energy_above_hull_meV_per_atom": 101, "magnetic_order": "none"}, "notes_on_the_results": {"notes": ["The free electrons' plasma energy is 5.19 eV (6.0 across c and 3.1 along c). The plasmon is given for light polarised across c, where the crystal conducts best. That polarisation's ε₁ first rises through zero at 2.48 eV, but with an ε₂ of 9.8 that is too damped to count as a plasmon. The lowest zero that is sharp, or has little loss, is the plasmon at 12.61 eV.", "Up to 8 eV, the mean ε₂ of the transitions between bands has a local peak of 81 at 0.8 eV. For light polarised across c, the ε₂ of the transitions between bands is already over 1 at 0.3 eV, the lowest energy that is looked at, so no onset is given. A clear window, in which it stays under 1 just above the plasmon, is looked for only where the plasmon lies under 5 eV.", "At 633 nm, by axis, ε is −6.4 + 11i across c and −20 + 16i along c. Depending on the polarisation, it reflects 59% across c and 78% along c, a contrast of 19 points.", "The absorption of a small sphere of it in water has no strong, clear peak between 0.5 and 5 eV, but rises to 51 μm² per μm³ by 5 eV. The sphere's plasmon needs ε₁ near −3.5 and a small ε₂.", "From 2.48 eV to 3.24 eV, ε₁ is negative for one polarisation and positive for another, and that is the widest of several such stretches. But to count as hyperbolic it has to be larger in size than ε₂ in both, and no such range is 0.05 eV wide. Within that stretch it comes nearest at 3.04 eV, where ε is 2.0 + 11i across c and −1.5 + 7.1i along c."]}, "run_times": {"this_property": ["r²SCAN single point with independent-particle optics (8 atoms, 400 k-points, 200-point k-mesh for the optics, 130 bands, k·p interpolation between the k-points): 71 s on 4 vCPUs (AMD EPYC)."]}}